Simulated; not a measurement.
{"formula": "Rb4CaZn3F12", "space_group": "Im-3m", "property": "refractive index and optical absorption", "method": {"name": "r²SCAN by independent particles, moved to HSE06's gap, without excitons, local fields, phonons or spin–orbit coupling", "program": "dft", "known_error": "In our tests on 54 crystals with direct gaps over 1.2 eV, it missed the refractive index measured below the gap by 3% on average, while Abbe numbers were about a quarter too high, and absorption near the edge was often only half the measured."}, "notes": ["The onsets rest on HSE06's gap, which is too narrow in such halides, and leave out excitons, which lower a real edge and so take back part of that error. In our tests on five, that gap lay from 1.5 eV under the measured edge of absorption to 0.3 above it.", "The remaining notes are on the crystal's structure and ground state.", "The gap of a halide in r²SCAN is typically 25 to 35% too narrow, by our tests."], "values": {"refractive_index_at_long_wavelengths": 1.49, "electronic_permittivity": 2.22, "refractive_index_at_589_nm": 1.5, "abbe_number": 99, "onset_of_direct_absorption_at_1_per_μm_eV": 8.43, "onset_above_band_gap_eV": 1.48, "onset_of_direct_absorption_at_10_per_μm_eV": 8.66, "direct_absorption_at_589_nm_per_μm": 0, "efficiency_of_an_ideal_solar_cell_0.5_μm_thick_by_direct_absorption_percent": 0.0}, "structure": {"cell": {"a": 8.38}, "sites": [["Rb", "8c", 0.25, 0.25, 0.25], ["Ca", "2a", 0, 0, 0], ["Zn", "6b", 0, 0.5, 0.5], ["F", "12d", 0.25, 0, 0.5], ["F", "12e", 0.2635, 0, 0]], "relaxed_in": "r²SCAN", "starting_structure": "a calculated one from the Alexandria database"}, "ground_state": {"method": "r²SCAN", "program": "dft", "energy_above_hull_meV_per_atom": 4, "magnetic_order": "none"}, "notes_on_the_results": {"notes": ["Every transition is moved up by 1.62 eV, which makes the least direct gap 6.96 eV, as in HSE06. That is also its band gap. The calculated cell is nearly 4 copies of a smaller one, whose bands it folds together, so the least direct gap here may be an indirect gap of that smaller cell.", "The transition across r²SCAN's least direct gap, at Γ in this cell's folded zone, is forbidden or nearly so: its Kane energy 2|p|²/m is under 0.01 eV. The first transition at that point whose mean Kane energy is 1 eV or more lies 1.48 eV higher.", "Direct absorption that is under 1 per μm, but can still matter in a thick piece, begins at the least direct gap of 6.96 eV.", "Up to 14 eV, the mean ε₂, smoothed by 0.1 eV, has peaks of 1.1 at 9.9 eV, 1.9 at 12.0 eV and 2.0 at 12.9 eV."]}, "run_times": {"this_property": ["HSE06 single point with band energies (20 atoms, 3×3×3 k-mesh, bands at 2 k-points): 16 s on 16 vCPUs (Intel Xeon).", "r²SCAN single point with independent-particle optics (20 atoms, 4×4×4 k-mesh, 151 bands, k·p interpolation between the k-points): 86 s on 4 vCPUs (Intel Xeon).", "r²SCAN single point with independent-particle optics (20 atoms, 4×4×4 k-mesh, 1 k-point for the optics, 44 empty bands): 22 s on 4 vCPUs (Intel Xeon).", "Together these used 11 vCPU-minutes."]}}